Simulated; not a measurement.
{"formula": "Ag3VO4", "space_group": "Pmn2_1", "property": "relaxed structure and formation energy", "method": {"name": "r²SCAN", "program": "dft", "known_error": "On oxides and halides in our tests, it missed measured formation enthalpies by 0.07 eV per atom and volumes by 1% on average. Its competing phases and elements may have used any of our builds. Put on one zero, their energies agreed within 0.13 meV per atom in nine of ten, but about one magnetic run in fifty ended in another state."}, "notes": ["The hull is built from a list of measured and predicted phases of these elements, in the same method. Most of those were relaxed by a learned potential and then loosely by DFT, which in a few left the potential's cell as it was.", "In our tests the cohesive energies of 22 transition metals missed by 0.4 eV per atom on average, and a compound carries its elements' errors in proportion.", "A label such as Ag1 counts that element's sites, in the structure's order.", "The formation energy is relative to fcc Ag, bcc V and O₂ molecules.", "r²SCAN puts Cu's and Ag's filled d levels too high, so such a compound's gap is typically 0.8 to 1.5 eV too narrow, and can close."], "caution": "Some of these results are doubtful; see the notes after them.", "structure": {"cell": {"a": 6.806, "b": 5.548, "c": 6.217}, "sites": [["Ag", "2a", 0, 0.3188, 0], ["Ag", "4b", 0.2084, 0.7983, -0.0068], ["V", "2a", 0, 0.6734, 0.4461], ["O", "2a", 0, 0.3769, 0.3603], ["O", "2a", 0, 0.678, 0.7192], ["O", "4b", 0.2101, 0.8174, 0.3522]], "relaxed_in": "r²SCAN", "before_relaxation": {"source": "a calculated one from the Open Quantum Materials Database", "space_group": "Pmn2_1", "cell": {"a": 7.131, "b": 6.016, "c": 5.51}, "sites": [["Ag", "2a", 0, 0.2455, 0], ["Ag", "4b", 0.2357, 0.8478, 0.0105], ["V", "2a", 0, 0.6388, 0.5377], ["O", "2a", 0, 0.3697, 0.4244], ["O", "2a", 0, 0.6261, 0.8537], ["O", "4b", 0.1979, 0.7842, 0.4335]]}}, "values": {"formation_energy_eV_per_atom": -1.242, "energy_above_hull_meV_per_atom": 21, "cohesive_energy_eV_per_atom": 4.32, "band_gap_eV": 1.08, "gap_is_direct": false, "least_direct_gap_eV": 1.13, "density_g_per_cm3": 6.21, "volume_Å3_per_atom": 14.67, "magnetic_order": "none", "dimensions_of_bonding": 3, "is_polar": true, "nearest_neighbours_Å": {"V–O": 1.7, "Ag–O": 2.23}, "neighbours": {"Ag1": "4 O (1 at 2.26, 2 at 2.30 and 1 at 2.65 Å) and 2 Ag at 3.02 Å [AgO₄, with angles of 89, 116, 118 and 123°]", "Ag2": "4 O at 2.23 to 2.37 Å and 2 Ag at 2.84 and 3.02 Å [AgO₄, with angles of 93 to 139°]", "V": "4 O (1 at 1.70, 1 at 1.73 and 2 at 1.74 Å) [VO₄ tetrahedron]", "O1": "1 V at 1.73 Å and 3 Ag (1 at 2.26 and 2 at 2.36 Å)", "O2": "1 V at 1.70 Å and 3 Ag (2 at 2.31 and 1 at 2.65 Å)", "O3": "1 V at 1.74 Å and 3 Ag (1 at 2.23, 1 at 2.30 and 1 at 2.37 Å)"}, "shortest_distances_of_other_pairs_Å": {"Ag–V": 3.23}, "lowest_mixture_of_other_formulas": [{"formula": "AgVO3", "space_group": "Cm", "share_of_atoms": 0.625, "formation_energy_eV_per_atom": -1.854, "structure_is_from": "the Materials Project"}, {"formula": "Ag2O", "space_group": "Pn-3m", "share_of_atoms": 0.375, "formation_energy_eV_per_atom": -0.148, "structure_is_from": "the Materials Project"}], "energy_above_that_mixture_meV_per_atom": -28}, "measured": ["Measured on VAg3O4 (C2/c): volume 14.55 Å³/atom (153 K, diffraction).", "Measured on VAg3O4 (C2/c): volume 14.58 Å³/atom (100 K, diffraction)."], "notes_on_the_results": {"notes": ["DFT reaches this structure both by itself and after a learned potential has taken the relaxation's first steps. No distortion of lower symmetry was looked for, except any that an order of spins or orbitals brings, so the crystal may be unstable against one.", "The crystal's relaxation moved far from the starting structure.", "Through its 4 O, each Ag shares corners with 8 Ag (Ag–O–Ag 74 to 115°) and 4 V. Through its 4 O, V shares corners with 12 Ag.", "The crystal lies 21 meV per atom above another structure of this formula, a measured one (COD 4001677) in space group C2/c. That structure has a formation energy of −1.264 eV per atom and 14.4 Å³ per atom, and is listed with 16 atoms in its primitive cell. On its own mesh of k-points, that structure's gap is 1.2 eV in r²SCAN.", "No lower state came from starting with parallel or opposed spins.", "The band gap is indirect, from a point near k = (0.42, 0.5, 0) to Γ. The least direct gap lies at Γ. Here k is in the reciprocal axes of the conventional cell."]}, "run_times": {"relaxation_and_ground_state": ["The learned potential PET-OMat, first guess at the structure, which DFT may not use (16 atoms): 10 s on 4 vCPUs (AMD EPYC).", "r²SCAN single point, 5 runs (16 atoms): from 8 s (36 k-points, light settings) to 22 s (160 k-points) on 4 vCPUs (AMD EPYC), summing to 83 s.", "r²SCAN relaxation, 3 runs (16 atoms): from 11 s (36 k-points, 2 steps) to 31 s (36 k-points, 12 steps) on 4 vCPUs (AMD EPYC), summing to 63 s.", "r²SCAN single point with band energies (16 atoms, 48 k-points, bands at 73 k-points): 14 s on 16 vCPUs (AMD EPYC).", "r²SCAN single point with band energies, 2 runs (16 atoms, 48 k-points): 11 s (bands at 8 k-points) and 11 s (bands at 7 k-points) on 4 vCPUs (AMD EPYC).", "Together these used 16 vCPU-minutes."]}}